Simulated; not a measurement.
{"step": "PF2* → PF* + F*", "face": "Rh(100)", "about": "Part of a network of reactions for the thermal atomic layer deposition of Rh on itself. The slab was cut from the crystal at rev-vdW-DF2's lattice (a = 3.811 Å), and is 7.6 Å thick, with its lowest 60% of atoms held. In rev-vdW-DF2 its surface energy is 14% above that of the lowest face that was tried, (111). In rev-vdW-DF2's tests of this slab with Cl, CO and an adatom, a finer k-mesh than the energies' moved an energy of adsorption by up to 0.01 eV (0.6%), a wider cell (where the site was the same) by 0.007 eV (0.4%), and more held layers by 0.02 eV (1.1%), where the percentages are of those energies' mean size.", "method": "Plane-wave PAW DFT in our DFT code. rev-vdW-DF2 made the structures and vibrations, from starts that learned potentials proposed, and r²SCAN+rVV10, optB88-vdW and RPBE are single points on those structures. optB88-vdW is close kin to rev-vdW-DF2, so their agreement shows little, and RPBE has no dispersion, so it binds large fragments too weakly. A star marks what is adsorbed. Each fragment is alone in its cell on a clean face, where a film that grows is crowded and rough. Energies are electronic, with no zero-point energy unless they say so. The slab is Rh80, with its lowest 48 atoms held, in a cell of 1.16 nm² by 25 Å, with a dipole correction. Its k-mesh is 2×2 shifted for structures and 3×3 for energies, which are extrapolated from a Gaussian smearing of 0.2 eV. Each energy had a search for lower electronic states. rev-vdW-DF2's also tested for a magnet, and the other methods have spin only where it found one. Wavenumbers are with the slab held still, so by the reduced mass the stretch of a bond to one of its atoms is too low, by up to about half where that atom is much the lighter. Reactants and products are each at their lowest found, and apart, from runs that aren't among those timed here. Atoms count as bonded within 1.22 times the sum of their covalent radii plus 0.1 Å, and hollows of different stacking aren't told apart.", "search": "The learned potential PET-MAD began 18 scans and 40 guesses with the bonds half made, and refined the lowest, which it also tried at 24 other places. Another learned potential climbed from 32 copies of the lowest tops. DFT tried 1 of the lowest paths, and a lower one may exist. Moves between sites and conformers are taken to be faster than the step. One calculator jumped between all these structures, which is the likely cause of any warning on its trajectory's energy.", "known_errors": ["Against 15 barriers of small molecules on Ru, Rh, Ir and NiAl, derived from measurements (three are those of functionals that match molecular beams, one of them RPBE), the mean absolute error was 0.41 eV (46% of the mean size) in rev-vdW-DF2, 0.50 (55%) in r²SCAN+rVV10, 0.35 (39%) in optB88-vdW and 0.16 (18%) in RPBE. On average rev-vdW-DF2 put the 7 from the gas 0.56 eV (77%) too low, the 5 splittings on the surface 0.29 eV (31%) too low and the 3 recombinations 0.28 eV (22%) too high. In rev-vdW-DF2, 29 differences between them of over 0.2 eV (0.87 on average) were 58% off, and 86% had the right sign. So rev-vdW-DF2 missed our pass mark (0.2 eV and 25%, with differences under 50% off and 85% right in sign). RPBE met it. Trends between faces are barely tested. No measured case had a halogen, a precursor or a large ligand, or was on Mo or a silicide.", "A random 162 steps were searched again on PET-MAD alone, about three times as hard and from another seed. In rev-vdW-DF2 its top was over 0.1 eV lower (about 14% of a typical barrier) in 24, and that much higher in 11. Only 10 of the lower ones were converged saddles that lead to the products, and those were at most 0.5 eV lower.", "As a test of the program alone, VASP made r²SCAN+rVV10 single points on the same structures for 1099 steps of smaller fragments without spin. Its barriers differed from our DFT code's by a mean 0.004 eV (0.6% of their mean size), and by at most 0.03."], "outcome": "The top is a saddle that was converged on DFT's forces, with a negative curvature along its mode. DFT relaxations from its two sides gave the structures before and after it. Those could stop at 0.05 eV/Å, so either may be a shelf and no true minimum.", "top_above_the_reactants_eV": {"rev-vdW-DF2": 0.43, "r²SCAN+rVV10": 0.45, "optB88-vdW": 0.43, "RPBE": 0.46, "range": "0.03 eV, 7% of their mean size (0.02 eV without RPBE)"}, "reaction_energy_eV": {"rev-vdW-DF2": -0.61, "r²SCAN+rVV10": -0.77, "optB88-vdW": -0.61, "RPBE": -0.53, "range": "0.24 eV, 38% of their mean size (0.16 eV without RPBE)", "signs": "agree"}, "rates": {"about": "By transition-state theory, at kT/h over the highest in free energy of the top and the two sides, with no tunnelling, diffusion or count of equivalent paths. Where two fragments meet, a constant is per site, and is to be multiplied by both coverages. The adsorbate's atoms vibrate harmonically on a rigid slab, with imaginary modes and those under 50 cm⁻¹ raised to that, which understates the entropy of what is loosely bound.", "°C": [200, 300, 400], "forward": {"rev-vdW-DF2_zero_point_change_to_the_top_eV": -0.02, "rev-vdW-DF2_prefactor_over_the_top_at_300_°C_per_s": "3.3e+12", "log10_rate_constant_per_s": {"rev-vdW-DF2": [8.2, 9.0, 9.5], "r²SCAN+rVV10": [8.0, 8.8, 9.4], "optB88-vdW": [8.1, 8.9, 9.5], "RPBE": [7.8, 8.7, 9.3], "range": [0.4, 0.3, 0.2], "range_without_RPBE": [0.2, 0.2, 0.1]}}, "backward": {"rev-vdW-DF2_zero_point_change_to_the_top_eV": -0.01, "rev-vdW-DF2_prefactor_over_the_top_at_300_°C_per_s": "5.3e+12", "log10_rate_constant_per_s": {"rev-vdW-DF2": [1.8, 3.7, 5.1], "r²SCAN+rVV10": [-0.1, 2.1, 3.7], "optB88-vdW": [1.8, 3.7, 5.0], "RPBE": [2.2, 4.1, 5.4], "range": [2.3, 2.0, 1.7], "range_without_RPBE": [1.9, 1.6, 1.4]}}}, "in_rev-vdW-DF2": {"apart": {"PF2*": "P to 4 Rh", "F*": "F to 2 Rh", "PF*": "P to 4 Rh"}, "along_the_path": {"before": {"eV_against_the_top_on_the_structures_mesh": -0.4, "parting_F1–P2_Å": 1.63, "bonded": "P to 4 Rh"}, "top": {"eV_against_the_top_on_the_structures_mesh": 0.0, "parting_F1–P2_Å": 2.14, "bonded": "F to 1 Rh; P to 4 Rh"}, "after": {"eV_against_the_top_on_the_structures_mesh": -0.91, "parting_F1–P2_Å": 3.37, "bonded": "F to 2 Rh; P to 4 Rh"}}, "at_the_top": {"bonds_to_the_slab_Å": {"F1–Rh(s)": [2.09], "P2–Rh(s)": [2.29, 2.29, 2.3, 2.42]}, "own_bonds_Å": {"F1–P2": 2.14, "P2–F3": 1.59}, "bader_charge_e": -0.3, "bader_charges_e": {"F1": -0.61, "P2": 1.08, "F3": -0.77}, "work_function_eV": {"clean": 5.37, "with_it": 5.82}, "d_band_centre_of_the_bonded_atoms_when_clean_eV": -1.69, "largest_move_of_a_slab_atom_Å": 0.16, "wavenumbers_cm-1": "175i 65 117 184 213 278 297 408 798", "structure_Å": "F1 0.00 0.00 2.21; P2 1.39 -1.39 1.35; F3 1.67 -1.68 2.89; Rh(s) -0.08 0.08 0.12; Rh(s) -0.01 -2.70 0.09; Rh(s) 2.69 0.00 0.09; Rh(s) 2.73 -2.73 0.04"}}, "run_times": ["a search for a fragment's poses with the learned potential PET-MAD (83 atoms): 447 s on 16 vCPUs (AMD EPYC).", "a search for a step's saddles with the learned potential PET-MAD (83 atoms): 938 s on 16 vCPUs (AMD EPYC).", "rev-vdW-DF2 search for a saddle and its ends in our DFT code, with the learned potential PET-MAD choosing the steps (83 atoms): 582 s on 16 vCPUs (AMD EPYC).", "rev-vdW-DF2 relaxation of a slab in our DFT code (80 atoms): 67 s on 16 vCPUs (Intel Xeon).", "rev-vdW-DF2 single point on a slab in our DFT code, with a search for lower electronic states, 3 runs (80 to 83 atoms): 36 to 1,193 s each on 16 vCPUs (AMD EPYC, Intel Xeon).", "r²SCAN+rVV10 single point on a slab in our DFT code, with a search for lower electronic states, 2 runs (80 to 83 atoms): 157 to 393 s each on 16 vCPUs (AMD EPYC, Intel Xeon).", "optB88-vdW single point on a slab in our DFT code, with a search for lower electronic states, 2 runs (80 to 83 atoms): 68 to 129 s each on 16 vCPUs (AMD EPYC, Intel Xeon).", "RPBE single point on a slab in our DFT code, with a search for lower electronic states, 2 runs (80 to 83 atoms): 85 to 153 s each on 16 vCPUs (Intel Xeon).", "searches for saddles and their ends with a learned potential, and not DFT (83 atoms): 11 s on one shared H100.", "rev-vdW-DF2 force constants of an adsorbate by finite differences in our DFT code (83 atoms): 335 s on 16 vCPUs (AMD EPYC)."]}